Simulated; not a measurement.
{"material": "amorphous Al₇₅Si₂₅ oxynitride with 50% N", "nominal_atomic_percent": {"Al": 32.61, "N": 28.26, "O": 28.26, "Si": 10.87}, "how_its_cells_were_made": "The learned potential PET-MAD-S 1.6 cooled 6 melts of about 100 atoms (starting temperature 3700 to 4300 K) at 82 to 94 K/ps, with its pressure corrected to DFT's, to 45% of their starting temperature, and then to 300 K in a few ps. VASP, in r²SCAN+rVV10 without spin, then relaxed each glass's atoms and volume at 0 K. Springs kept the hot anions from pairing. So fast a quench leaves more disorder than a real glass has, and the composition may really crystallise or unmix.", "cell": "Number 6 of 6. One cell's values scatter about the glass's.", "atoms_in_the_cell": {"Al": 32, "N": 28, "O": 28, "Si": 11}, "structure": {"method": "A learned potential's quench, last relaxed in r²SCAN+rVV10 by our DFT code.", "cubic_cell_side_angstrom": 10.293, "positions_angstrom": {"Al": [[5.96, 7.71, 3.47], [2.61, 9.32, 1.96], [0.23, 0.58, 6.8], [3.77, 3.55, 0.06], [9.77, 6.61, 6.32], [8.12, 3.86, 6.02], [3.56, 4.52, 4.56], [0.22, 3.26, 0.04], [7.32, 0.22, 3.31], [5.22, 1.68, 8.4], [1.07, 4.16, 6.36], [5.7, 2.25, 5.22], [3.08, 6.92, 9.99], [1.08, 8.73, 10.24], [7.72, 2.41, 0.89], [3.91, 4.57, 7.67], [5.2, 0.7, 1.27], [6.78, 4.42, 3.23], [8.48, 6.55, 3.79], [9.59, 5.61, 1.61], [5.51, 9.05, 9.19], [3.17, 1.62, 6.2], [1.73, 2.2, 8.29], [1.37, 1.32, 4.45], [8.61, 8.8, 1.62], [7.27, 6.74, 8.14], [0.1, 4.26, 3.96], [2.27, 7.03, 7.48], [2.76, 9.84, 8.6], [7.56, 0.62, 6.49], [6.63, 4.18, 8.86], [2.12, 9.03, 5.07]], "N": [[0.53, 9.99, 5.23], [3.1, 0.36, 4.85], [7.49, 2.57, 9.32], [5.75, 6.51, 2.06], [8.04, 10.2, 4.97], [4.04, 5.31, 0.66], [5.89, 7.29, 6.96], [7.08, 4.93, 7.11], [2.01, 7.55, 1.17], [2.03, 8.12, 8.87], [8.95, 7.5, 7.77], [2.39, 10.17, 0.22], [3.01, 7.93, 6.14], [1.29, 2.06, 6.25], [3.24, 6.05, 3.4], [4.87, 3.48, 8.83], [9.36, 10.07, 2.76], [9.54, 2.11, 1.08], [2.01, 2.75, 10.2], [4.32, 9.78, 2.34], [6.76, 5.83, 9.65], [5.16, 8.78, 4.77], [1.61, 0.98, 2.44], [9.48, 7.65, 4.77], [5.93, 1.33, 6.77], [6.75, 6.13, 4.43], [8.84, 0.21, 7.92], [9.65, 4.72, 5.62]], "O": [[4.88, 4.22, 3.27], [1.81, 4.18, 4.69], [0.7, 5.7, 2.79], [1.21, 0.35, 8.23], [3.41, 1.31, 7.97], [1.05, 5.99, 6.86], [10.19, 2.66, 8.65], [7.09, 8.84, 2.62], [4.78, 7.72, 10.12], [10.1, 4.9, 0.18], [7.2, 8.69, 9.24], [8.77, 4.85, 3.07], [2.33, 3.82, 7.62], [7.01, 3.33, 4.7], [1.86, 8.38, 3.43], [9.55, 8.94, 10.24], [8.52, 2.28, 6.76], [6.93, 0.97, 1.65], [3.42, 6.04, 8.44], [4.45, 9.28, 7.81], [10.26, 2.38, 3.71], [5.33, 0.42, 9.78], [6.9, 3.71, 1.65], [8.84, 7.12, 2.0], [4.53, 5.19, 6.02], [4.06, 2.88, 5.37], [5.7, 1.03, 3.92], [4.01, 2.06, 1.16]], "Si": [[4.65, 8.32, 6.36], [6.09, 5.89, 6.03], [2.41, 1.42, 0.96], [9.42, 9.34, 4.5], [4.51, 10.13, 3.98], [4.4, 5.52, 2.35], [5.58, 6.33, 0.39], [10.17, 1.29, 2.37], [8.72, 1.95, 8.38], [1.92, 6.84, 2.74], [8.74, 8.9, 8.68]]}}, "density": {"method": "The volume that VASP's r²SCAN+rVV10 gave after the learned potential's quench.", "known_error": "It was 4% from the measured density (root mean square) in 45 oxide glasses and dense films.", "g_per_cm3": 3.06}, "thermal_conductivity": {"method": "Calculated by the harmonic theory of Allen and Feldman, in r²SCAN+rVV10 without spin, by our plane-wave PAW DFT code. That relaxed the cell's atoms again at its volume, to 0.003 eV/Å, and found its force constants by perturbation theory, at 500 eV and Γ. They were interpolated to 4×4×4 wavevectors, with the long-ranged forces of the Born charges. A mode's diffusivity sums its couplings to the others by the heat flux, and we gave that sum's delta function a Gaussian's standard deviation of 1.7 meV, which is four spacings of the lower half of the modes. The modes have Bose–Einstein statistics, and the structure is frozen at every temperature. Anharmonicity, the long free paths of sound waves, any electrons' heat and a film's interfaces are left out.", "known_error": "It usually reads low, and it failed its check on films. For about 55 bulk oxide glasses at room temperature, it gave a median 0.8 of the measured value, and 0.65 to 1.1 for eight in ten. About a quarter of those were measured as diffusivities, which we multiplied by our own heat capacities. For 19 oxide and nitride films the median was 0.8 too, but that range was 0.5 to 1.6, and it predicted the changes between one laboratory's films no better than assuming none. In–Zn and In–Ga–Zn oxides read 0.45 to 0.75, and no oxide of Hf or Zr could be checked. Other temperatures are nearly unchecked, and the cold values can be much lower still, as Si₃N₄'s was at 100 K.", "cautions": ["Some of these results are doubtful; see the notes after them."], "at_300_k_w_per_m_k": 1.44, "along_x_y_and_z_at_300_k_w_per_m_k": [1.4, 1.4, 1.5], "by_temperature_w_per_m_k": {"100 K": 0.531, "150 K": 0.859, "200 K": 1.11, "250 K": 1.3, "300 K": 1.44, "400 K": 1.61, "500 K": 1.72, "600 K": 1.78}, "notes_on_the_results": {"cautions": ["In this cell, halving or doubling the Gaussian changes the value at 100 K by 15%."]}}, "dielectric_response": {"method": "Perturbation theory in r²SCAN+rVV10 by our DFT code, on a shifted 2×2×2 mesh, with the ions' part from the harmonic modes at Γ. One soft mode can dominate that part in a cell.", "known_error": "These weren't themselves checked against measurements. In 356 oxide cells both constants were a median 2% above those of a method in VASP, whose static constant erred by about 25% against measured oxides. That one was 1.6 to 1.8 times too high for five of nine films with much La or Zr, and only 0.4 to 0.6 of the four highest measured constants, those of Nb₂O₅, SrTa₂O₆, LaLuO₃ and a bismuth borate.", "electronic_dielectric_constant": 3.48, "static_dielectric_constant": 9.01, "mean_born_charges_e": {"Al": 2.75, "N": -2.31, "O": -2.02, "Si": 3.01}}, "run_times": ["r²SCAN+rVV10 relaxation, perturbation theory with a field and Allen–Feldman sums in our DFT code (99 atoms): 310 s on 16 vCPUs (AMD EPYC)."]}